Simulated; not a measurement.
{"formula": "Ba2V3O9", "space_group": "P2_1", "property": "electronic permittivity and Born charges", "method": {"name": "HSE06 perturbation theory, with the ions held, on the structure from r²SCAN+U (U = 1 eV on V), in its magnetic order", "program": "dft", "known_error": "In our tests of HSE06 on 15 magnetic insulators, beside four in which it gave no value or didn't finish, the electronic permittivity was typically 6% from the measured one, and no crystal's mean error was much over 10%, except in two compounds of Eu, whose values were 20 and 51% too high."}, "notes": ["The indices and the reflectance, at normal incidence, hold well below the gap and above the vibrations, and the polarisability is by Clausius and Mossotti's relation. A single permittivity is a mean over directions, and the single index and the reflectance follow from the mean electronic permittivity. The principal indices are listed lowest first, and the birefringence is their spread.", "Tensors have x along a and y in the plane of a and b, and a Born tensor is that of the atom at its site's listed position, with a row for each direction of the field. An element's sites are numbered in the structure's order.", "The structure's stability wasn't tested in HSE06.", "The remaining notes are on the crystal's structure and ground state.", "r²SCAN+U can choose the wrong magnetic order, or give one to a crystal that really has none.", "A U can give moments to a compound with one d electron that really has none, as it does the metal SrVO₃, and VO₂, whose ions really pair."], "caution": "The crystal's structure or ground state is in some doubt; see the notes after the results.", "structure": {"cell": {"a": 8.341, "b": 5.884, "c": 9.365, "beta": 114.53}, "sites": [["Ba", "2a", 0.2041, 0, 0.0904], ["Ba", "2a", 0.2041, 0.5313, 0.7327], ["V", "2a", 0.0832, 0.5011, 0.309], ["V", "2a", 0.486, 0.506, 0.1828], ["V", "2a", 0.4772, 0.2287, 0.4909], ["O", "2a", 0.0093, 0.7383, 0.2004], ["O", "2a", 0.0178, 0.2816, 0.1811], ["O", "2a", 0.0169, 0.9645, 0.5716], ["O", "2a", 0.2767, 0.5127, 0.049], ["O", "2a", 0.3223, 0.5054, 0.4252], ["O", "2a", 0.3397, 0.0112, 0.4253], ["O", "2a", 0.3792, 0.99, 0.9078], ["O", "2a", 0.4821, 0.7604, 0.702], ["O", "2a", 0.474, 0.2535, 0.7019]], "relaxed_in": "r²SCAN+U (U = 1 eV on V)", "starting_structure": "a measured one from the Crystallography Open Database"}, "values": {"electronic_permittivity": 3.6, "refractive_index": 1.9, "principal_refractive_indices": [1.84, 1.915, 1.937], "birefringence": 0.097, "reflectance_below_the_gap": 0.096, "electronic_polarisability_Å3_per_formula_unit": 23.2, "electronic_permittivity_tensor": [[3.42, 0, -0.11], [0, 3.67, 0], [-0.11, 0, 3.71]], "born_charges_e": [{"site": "Ba1", "mean": 2.98, "tensor": [[2.9, -0.1, -0.08], [-0.07, 2.77, 0.16], [-0.26, 0.09, 3.28]]}, {"site": "Ba2", "mean": 2.85, "tensor": [[2.85, -0.04, -0.09], [-0.02, 2.86, -0.03], [0.09, 0.07, 2.84]]}, {"site": "V1", "mean": 3.7, "tensor": [[3.92, 0.09, 0.28], [-0.08, 3.44, -0.19], [0.16, -0.07, 3.74]]}, {"site": "V2", "mean": 3.77, "tensor": [[3.55, -0.02, -0.61], [-0.14, 3.65, -0.03], [-0.17, 0.11, 4.11]]}, {"site": "V3", "mean": 4.3, "tensor": [[3.09, -0.84, -0.46], [1.12, 5.36, -0.62], [-0.66, -0.43, 4.46]]}, {"site": "O1", "mean": -1.95, "tensor": [[-1.4, 0.15, -0.11], [0.17, -2.73, 1.02], [-0.13, 0.98, -1.71]]}, {"site": "O2", "mean": -1.96, "tensor": [[-1.49, 0.04, -0.1], [0.07, -2.37, -1.05], [-0.07, -1.05, -2.04]]}, {"site": "O3", "mean": -1.65, "tensor": [[-2.03, 0.3, 0.89], [0.26, -0.84, -0.04], [0.86, -0.07, -2.08]]}, {"site": "O4", "mean": -1.78, "tensor": [[-1.74, 0.04, -0.8], [0.12, -1.16, 0.12], [-1.12, 0.1, -2.43]]}, {"site": "O5", "mean": -2.25, "tensor": [[-3.1, 0.01, -1.28], [0.09, -2.03, 0.05], [-1.31, -0.04, -1.62]]}, {"site": "O6", "mean": -1.95, "tensor": [[-1.19, -0.21, -0.27], [-0.42, -3.2, -0.3], [-0.21, -0.18, -1.47]]}, {"site": "O7", "mean": -1.85, "tensor": [[-2.95, -0.15, 1.18], [-0.13, -0.94, 0.02], [1.39, 0.04, -1.64]]}, {"site": "O8", "mean": -2.11, "tensor": [[-1.33, 0.26, 0.81], [0.39, -2.43, -1.25], [0.77, -1.15, -2.58]]}, {"site": "O9", "mean": -2.11, "tensor": [[-1.09, -0.09, 0.63], [-0.19, -2.38, 1.07], [0.65, 1.07, -2.86]]}]}, "ground_state": {"method": "r²SCAN+U", "program": "dft", "energy_above_hull_meV_per_atom": 0, "magnetic_order": "antiferromagnetic"}, "notes_on_the_results": {"notes": ["The remaining notes are on the crystal's structure and ground state.", "In rougher runs, whose k-points may differ, another magnetic order has nearly the lowest one's energy, and a gap in r²SCAN+U that is about 0.4 eV narrower."]}, "run_times": {"this_property": ["HSE06 single point (28 atoms, 12 k-points, spin-polarised): 6.5 min on 16 vCPUs (Intel Xeon).", "HSE06 DFPT permittivity and Born charges with their ground state (28 atoms, 12 k-points, spin-polarised): 26 min on 16 vCPUs (AMD EPYC).", "Together these used 8.7 vCPU-hours."]}}